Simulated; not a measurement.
{"formula": "Sr2CuAu4Si3", "space_group": "P-4m2", "property": "Bader charges", "method": {"name": "r²SCAN, with Bader's analysis of the density", "program": "our DFT code", "known_error": "In our tests on over 100 crystals, our DFT code's and VASP's mean charges of an element differed by 0.01 e in the median, and by about 0.3 e at most, in perchlorates, where our DFT code's match a calculation with all the electrons."}, "notes": ["Sites are numbered by element in the order of the structure's list, and are given only where an element's atoms differ by 0.05 e or more.", "A Bader charge is not an oxidation state: in a salt it's usually smaller, and in an alloy it also counts how the atoms share the space.", "Our own script averages the atoms' charges, and gives any maximum of the density on a bond between two like atoms of a non-metal or metalloid to those atoms.", "Electrons between the atoms, as in an electride, count as an atom's unless the density has a maximum there.", "The values leave out spin–orbit coupling."], "structure": {"cell": {"a": 4.423, "c": 10.146}, "sites": [["Sr", "2g", 0, 0.5, 0.2463], ["Cu", "1a", 0, 0, 0], ["Au", "1c", 0.5, 0.5, 0.5], ["Au", "1d", 0, 0, 0.5], ["Au", "2g", 0, 0.5, 0.8751], ["Si", "1b", 0.5, 0.5, 0], ["Si", "2g", 0, 0.5, 0.6317]], "relaxed_in": "r²SCAN", "starting_structure": "a calculated one from the Alexandria database"}, "values": {"mean_charges_e": {"Sr": 1.43, "Cu": 0.13, "Au": -1.03, "Si": 0.37}, "charges_of_unlike_sites_e": {"Au1": -0.85, "Au2": -0.86, "Au3": -1.19, "Si1": 0.31, "Si2": 0.4}, "mean_basin_volumes_Å3": {"Sr": 17.8, "Cu": 14.3, "Au": 24.8, "Si": 16.4}}, "ground_state": {"method": "r²SCAN", "program": "our DFT code", "energy_above_hull_meV_per_atom": 47, "magnetic_order": "none"}, "run_times": {"this_property": ["Our DFT code, r²SCAN single point with Bader charges (10 atoms, 432 k-points): 46 s on 4 vCPUs (AMD EPYC)."]}}